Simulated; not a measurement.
{"material": "rock-salt MgO with 2 Be for Mg in 16 formula units, with its cations in a quasi-random order, as a (111) film at +2% biaxial strain", "wanted": "its permittivity, soft modes and gap, as a capacitor's dielectric", "series": ["rock-salt MgO with n times 1 Be for Mg, with its cations in a quasi-random order, as a (111) film at +2% biaxial strain: the share changes", "rock-salt MgO with 2 Be for Mg in 16 formula units, with its cations in a quasi-random order, as a (hkl) film at +2% biaxial strain: the film's plane changes", "rock-salt MgO with 2 Be for Mg in 16 formula units, with its cations in a quasi-random order, as a (111) film under biaxial strain: the strain changes"], "method": "Plane-wave PAW DFT in VASP 6.6.1 (a patched build, r10), at 0 K and without spin, in a neutral periodic cell, Mg₁₄Be₂O₁₆. It has a cutoff of 600 eV, mostly the GW potentials, a correction for Pulay stress, and 16 k-points, moved a quarter of a step off Γ. Its cations' order is the one in that cell whose pair correlations are nearest to a random alloy's. The learned potential PET-MAD searched for distortions from 33 shaken starts, and PBEsol relaxed its lowest 2 minima and went on from the lowest. As each Be can leave its site in many ways, the stress-free cell at first had three searches, of which a later one replaced the first only if PBEsol put it 3 meV per formula unit lower. Each functional relaxed the atoms and the lattice itself, and went on downhill wherever a vibration at Γ was unstable, alone or with a strain, whose stiffness was taken from the learned potential. So only distortions with this cell's period were tried. PBEsol then relaxed the cell again from the lowest minimum of at least eight more searches, each four times as long as the first and from another seed. None ended in another form of this phase that was clearly lower. Lower forms may remain. The film is a bulk cell with no surfaces, which can stretch and shear out of its plane. Its strain is counted from the stress-free cell's lattice in the same functional, with the shear that its dopants' order gives it, and is positive in tension. Force constants are by central differences: along all 93 directions in PBEsol, and along the soft and polar ones (8 in r²SCAN+rVV10 and 14 in the LDA) in the others, with PBEsol's between the rest. Optical permittivities and Born charges are by perturbation theory, which VASP doesn't have for meta-GGAs. So each permittivity that is labelled r²SCAN+rVV10 has that functional's structure and forces, but PBEsol's optical part and Born charges on that structure. For fields of 1 MV/cm, the atoms are relaxed at fixed strain under the field's forces on their zero-field Born charges, with the symmetry that the field leaves. Gaps are on a finer mesh through Γ. A hybrid's is for the r²SCAN+rVV10 structure, as PBEsol's gap there plus the hybrid's change from it on a coarse mesh. The dielectric-dependent hybrid is PBE0 with its share of exact exchange set to 1 over PBEsol's mean optical permittivity there.", "definitions": "Permittivities are relative and at fixed strain, for one domain with classical ions at 0 K, and have no part from moving walls, hopping defects or carriers. a, b and c are the conventional axes of the ideal rock-salt structure, as this cell deforms them. Where it shears them, values along a, b and c are along the three perpendicular directions that lie nearest to them. A mean is a third of the trace. A numerical range is for every force constant being 0.1 eV/Å² stiffer or softer, and a permittivity is given as over a value where a direction that carries a dipole is too flat to resolve. The permittivity between two fields is the change in electric displacement over the change in field, each applied to the relaxed cell. An axis's soft mode is the lowest transverse vibration that gives at least a tenth of the ions' permittivity along it, or else the one that gives most. Where several give about a tenth, a slight change in the forces can change which that is. Even with no strain, a film's plane can split equal vibrations, and so their share. A negative frequency is an imaginary one. A polar distortion is one that allows a polarisation which the ions on their ideal sites wouldn't, and may be only a dopant's off-centring. Shifts are from the nearest ideal sites, less the anions' mean shift. Their polarisation has no part from the electrons, and includes that of the atoms that move around a dopant or vacancy, which isn't ferroelectricity. Space groups hold within 0.012 Å, and coordinations are Hoppe's effective ones. A cell's framework is the bonds of the cations on Mg's sites, up to 1.3 times each one's mean length. The cell counts as its phase while it keeps most of the ideal framework's bonds, gains few others, and keeps roughly its shape, so it may be tilted, distorted, or rebuilt around a dopant.", "known_errors": ["Against measurements, where the first method is judged by marks that were set beforehand. In these checks alone, a cell with any polar distortion counts as having a 1/ε of 0, since none of the measured crystals is ferroelectric.", "1/ε of rock-salt oxides at room temperature, in r²SCAN+rVV10, PBEsol and the LDA: 4 values are off by a mean 20%, 32% and 29%, or with signs −18%, −32% and −27% (mark 20%). That passes.", "1/ε between undoped oxides or their axes, in r²SCAN+rVV10, PBEsol and the LDA: 20 changes are off by 23%, 24% and 26% of their mean size (mark 50%); the sign is right in 20, 20 and 20 of 20 (mark 80%). That passes. Scored again afterwards, with each polar cell's own permittivity: 20 changes are off by 24%, 26% and 26% of their mean size; the sign is right in 20, 19 and 20 of 20.", "1/ε with doping or alloying, in rutile, perovskites and MgO, where Al in rutile has only a sign, in r²SCAN+rVV10, PBEsol and the LDA: 7 changes are off by 132%, 122% and 136% of their mean size (mark 50%); the sign is right in 8, 5 and 7 of 10 (mark 80%). That misses. Scored again afterwards, with each polar cell's own permittivity: 7 changes are off by 62%, 72% and 63% of their mean size; the sign is right in 8, 6 and 7 of 10.", "Anatase's soft mode under strain, with no measurement on strained rutile, in r²SCAN+rVV10, PBEsol and the LDA: 3 changes are off by 113%, 121% and 62% of their mean size (mark 50%); the sign is right in 3, 3 and 3 of 3 (mark 100%). That misses.", "The permittivity in a field has no check against measurements for such oxides.", "Undoped oxides' soft modes at room temperature, in r²SCAN+rVV10, PBEsol and the LDA: 11 values are off by a mean 17%, 27% and 15%, or with signs −14%, −27% and −9% (mark 15%). That misses.", "Lattice constants from rutile to RuO₂, IrO₂ and SnO₂, in r²SCAN+rVV10, PBEsol and the LDA: 6 changes are off by 10%, 17% and 16% of their mean size (mark 20%); the sign is right in 6, 6 and 6 of 6 (mark 100%). That passes.", "Undoped oxides' lattice constants at room temperature, in r²SCAN+rVV10, PBEsol and the LDA: 12 values are off by a mean 0.2%, 0.3% and 1.2%, or with signs −0.2%, −0.3% and −1.2% (mark 0.5%). That passes.", "Undoped oxides' optical permittivity, which for the first method is PBEsol's on its structure, in r²SCAN+rVV10, PBEsol and the LDA: 7 values are off by a mean 15%, 16% and 15%, or with signs 15%, 16% and 15% (mark 10%). That misses.", "Undoped oxides' gaps, mostly optical ones, in HSE06, the dielectric-dependent hybrid, r²SCAN+rVV10, PBEsol and the LDA: 18 values are off by a mean 8%, 6%, 29%, 42% and 40%, or with signs −2.6%, 3.0%, −29%, −42% and −40% (mark 10%); 11 changes are off by 38%, 20%, 38%, 48% and 43% of their mean size (mark 50%); the sign is right in 10, 11, 10, 9 and 10 of 11 (mark 80%). That passes.", "Measured films of about Mg₁₃Be₃O₁₆ have a permittivity of 18 (Lee and others), nearly twice MgO's, which this method misses: r²SCAN+rVV10 gives about 9.6, against MgO's 9.5.", "A finer k-mesh moved a soft mode's force constant by up to 0.1 eV/Å² in rutile, anatase and SrTiO₃, which is about 3% of a permittivity of 100, and 30% of one of 1,000. Equivalent axes can differ by as much. Four cases were repeated whole on finer meshes, which moved their gaps by under 1%.", "In the first 63 repeats in Quantum ESPRESSO, with other potentials, PBEsol's 1/ε differed by a median 3%. Soft crystals differed more: KTaO₃'s permittivity was about 330 here and 2,500 there, and BaO's 109 and 75.", "A doped cell is one arrangement, and not an average over them. So the arrangement, and the cell's shape, can decide the sign of a change, and of a trend with the share.", "The learned potential slightly favours polar forms. Of the first 135 cells that were searched again from another seed, two ended lower, by 1 and 4 meV per formula unit. "], "static_permittivity_normal_to_the_film": {"r²SCAN+rVV10": 10.1, "PBEsol": 10.8, "LDA": 10.1}, "static_permittivity_along_a_b_c": {"r²SCAN+rVV10": [11.0, 10.0, 9.97], "PBEsol": [11.7, 10.7, 10.6], "LDA": [10.9, 10.1, 10.0]}, "mean_static_permittivity": {"r²SCAN+rVV10": 10.3, "PBEsol": 11.0, "LDA": 10.3}, "principal_static_permittivities": {"r²SCAN+rVV10": [9.77, 10.2, 11.0], "PBEsol": [10.4, 10.9, 11.7], "LDA": [9.76, 10.3, 10.9]}, "optical_permittivity_along_a_b_c": {"PBEsol on the r²SCAN+rVV10 structure": [3.22, 3.2, 3.2], "PBEsol": [3.24, 3.22, 3.22], "LDA": [3.18, 3.16, 3.16]}, "normal to the film": {"static_permittivity's_numerical_range": {"r²SCAN+rVV10": [10.1, 10.2], "PBEsol": [10.7, 10.9], "LDA": [10.0, 10.2]}, "permittivity_between_fields_of_±1_MV_per_cm": {"r²SCAN+rVV10": 10.1, "PBEsol": 10.8, "LDA": 10.1}, "polarisation_gained_in_each_field_uC_per_cm2": {"r²SCAN+rVV10": [0.81, 0.81], "PBEsol": [0.87, 0.87], "LDA": [0.81, 0.81]}, "energy_stored_in_each_field_J_per_cm3": {"r²SCAN+rVV10": [0.41, 0.4], "PBEsol": [0.43, 0.43], "LDA": [0.4, 0.4]}}, "soft_mode_along_a_b_c_per_cm": {"r²SCAN+rVV10": [382, 389, 389], "PBEsol": [365, 371, 393], "LDA": [383, 431, 436]}, "its_share_of_the_ions'_permittivity": {"r²SCAN+rVV10": [0.14, 0.11, 0.11], "PBEsol": [0.16, 0.12, 0.11], "LDA": [0.14, 0.22, 0.1]}, "the_cell's_lowest_and_highest_optical_vibration_per_cm": {"PBEsol": [183, 862]}, "gap_eV": {"r²SCAN+rVV10": 5.14, "PBEsol": 4.12, "LDA": 4.48, "HSE06": 6.07, "dielectric-dependent hybrid": 7.44}, "dielectric-dependent_hybrid's_share_of_exact_exchange": 0.312, "space_group": {"r²SCAN+rVV10": "P1, with a polar distortion", "PBEsol": "P1, with a polar distortion", "LDA": "P1, with a polar distortion"}, "a_b_c_A": {"r²SCAN+rVV10": [4.235, 4.209, 4.208], "PBEsol": [4.255, 4.231, 4.229], "LDA": [4.198, 4.18, 4.179]}, "angles_deg": {"r²SCAN+rVV10": [91.6, 90.8, 90.9], "PBEsol": [91.6, 90.8, 91.0], "LDA": [91.6, 90.9, 91.0]}, "volume_per_formula_unit_A3": {"r²SCAN+rVV10": 18.74, "PBEsol": 19.02, "LDA": 18.32}, "mean_polar_shift_of_Mg_along_a_b_c_A": {"r²SCAN+rVV10": [0.016, -0.029, 0.028], "PBEsol": [0.017, -0.029, 0.029], "LDA": [0.014, -0.028, 0.027]}, "polarisation_of_the_ions'_shifts_by_formal_charges_uC_per_cm2": {"r²SCAN+rVV10": 21.0, "PBEsol": 20.7, "LDA": 20.4}, "as_a_film": {"normal_along_a_b_c": [0.57, 0.58, 0.58], "mean_stress_in_the_plane_GPa": {"r²SCAN+rVV10": 6.7, "PBEsol": 6.1, "LDA": 6.6}, "energy_over_the_stress-free_cell_meV_per_formula_unit": {"r²SCAN+rVV10": 15.8, "PBEsol": 14.6, "LDA": 15.2}}, "what_explains_them_in_r²SCAN+rVV10": {"by_element": {"Be": {"mean_bond_A": 1.618, "shortest_bond_A": 1.585, "coordination": 3.0, "largest_shift_A": 0.86, "mean_PBEsol_born_charge_along_a_b_c_e": [1.92, 1.88, 1.88]}, "Mg": {"mean_bond_A": 2.104, "shortest_bond_A": 1.996, "coordination": 5.8, "largest_shift_A": 0.14, "mean_PBEsol_born_charge_along_a_b_c_e": [1.98, 1.98, 1.98]}, "O": {"largest_shift_A": 0.22, "mean_PBEsol_born_charge_along_a_b_c_e": [-1.97, -1.97, -1.97]}}, "framework's_bonds": {"ideal": 96, "lost": 6, "new": 0}, "valence_edge": {"over_the_mean_potential_at_the_oxygen_cores_eV": 121.56, "elements'_shares": {"O": 0.97}}, "conduction_edge": {"over_the_mean_potential_at_the_oxygen_cores_eV": 126.7, "elements'_shares": {"O": 0.5, "Mg": 0.4, "Be": 0.09}}}, "changes": {"from": "rock-salt MgO with 2 Be for Mg in 16 formula units, with its cations in a quasi-random order, as a (111) film at 0% biaxial strain", "1000 over the static permittivity normal to the film": {"r²SCAN+rVV10": -6.6, "PBEsol": -6.4, "LDA": -5.5, "methods_agree_on_the_sign": "yes"}, "1000 over the mean static permittivity": {"r²SCAN+rVV10": -6.3, "PBEsol": -6.0, "LDA": -4.8, "methods_agree_on_the_sign": "yes"}, "the permittivity between fields of ±1 MV/cm normal to the film": {"r²SCAN+rVV10": 0.6, "PBEsol": 0.7, "LDA": 0.51, "methods_agree_on_the_sign": "yes"}, "the gap, in eV": {"r²SCAN+rVV10": -0.36, "PBEsol": -0.34, "LDA": -0.37, "HSE06": -0.37, "dielectric-dependent hybrid": -0.4, "methods_agree_on_the_sign": "yes"}}, "r²SCAN+rVV10_structure": {"cell_A": [[4.178, 4.109, 4.109], [4.23, 4.229, -4.306], [-4.239, 4.308, -4.232]], "fractional_positions": {"Be": "0.2521 0.9009 0.7552; 0.2485 0.2364 0.8964", "Mg": "0.0112 0.2569 0.2467; 0.0047 0.0079 0.0037; 0.9906 0.7417 0.7577; 0.9968 0.5042 0.4893; 0.5024 0.2508 0.7416; 0.2504 0.4985 0.2440; 0.2497 0.7481 0.4946; 0.4888 0.0169 0.4886; 0.7427 0.0094 0.2518; 0.7634 0.2501 0.5121; 0.7560 0.5027 0.7590; 0.4960 0.7614 0.2505; 0.5086 0.4809 0.0172; 0.7379 0.7632 0.9996", "O": "0.0256 0.9839 0.5332; 0.0102 0.2586 0.7618; 0.9793 0.5238 0.9987; 0.4863 0.0208 0.9994; 0.2502 0.9910 0.2620; 0.5041 0.5047 0.5061; 0.9952 0.7594 0.2511; 0.2506 0.4720 0.7652; 0.2487 0.2660 0.4866; 0.5219 0.2514 0.2712; 0.7514 0.0043 0.7561; 0.4780 0.7582 0.7571; 0.2504 0.7599 0.9823; 0.7477 0.5066 0.2538; 0.7532 0.2531 0.0051; 0.7474 0.7564 0.5021"}}, "run_times": ["a search with the learned potential PET-MAD, 11 runs (32 atoms): 86 to 371 s each on 16 vCPUs (AMD EPYC).", "a search with the learned potential PET-MAD, 9 runs (32 atoms): 117 to 192 s each on 32 vCPUs (AMD EPYC, Intel Xeon).", "PBEsol relaxation in VASP, 12 runs (32 atoms): 59 to 134 s each on 32 vCPUs (AMD EPYC, Intel Xeon).", "PBEsol forces on displaced atoms in VASP, 22 runs (32 atoms): 273 to 609 s each on 32 vCPUs (AMD EPYC, Intel Xeon).", "r²SCAN+rVV10 relaxation in VASP, 2 runs (32 atoms): 399 to 678 s each on 32 vCPUs (AMD EPYC).", "PBEsol permittivity and Born charges by perturbation theory in VASP, 4 runs (32 atoms): 293 to 608 s each on 32 vCPUs (AMD EPYC, Intel Xeon).", "r²SCAN+rVV10 forces on displaced atoms in VASP, 9 runs (32 atoms): 232 to 815 s each on 32 vCPUs (AMD EPYC, Intel Xeon).", "r²SCAN+rVV10 relaxation under constant forces in VASP, 4 runs (32 atoms): 332 to 460 s each on 32 vCPUs (AMD EPYC, Intel Xeon).", "PBEsol relaxation under constant forces in VASP, 4 runs (32 atoms): 62 to 110 s each on 32 vCPUs (AMD EPYC, Intel Xeon).", "LDA relaxation in VASP, 2 runs (32 atoms): 86 to 135 s each on 32 vCPUs (AMD EPYC).", "LDA forces on displaced atoms in VASP, 11 runs (32 atoms): 53 to 353 s each on 32 vCPUs (AMD EPYC, Intel Xeon).", "LDA permittivity and Born charges by perturbation theory in VASP, 2 runs (32 atoms): 210 to 261 s each on 32 vCPUs (AMD EPYC, Intel Xeon).", "LDA relaxation under constant forces in VASP, 4 runs (32 atoms): 69 to 106 s each on 32 vCPUs (AMD EPYC).", "r²SCAN+rVV10 levels on a fine mesh in VASP (32 atoms): 137 s on 32 vCPUs (Intel Xeon).", "PBEsol levels on a fine mesh in VASP, 3 runs (32 atoms): 72 to 129 s each on 32 vCPUs (AMD EPYC, Intel Xeon).", "LDA levels on a fine mesh in VASP (32 atoms): 107 s on 32 vCPUs (AMD EPYC).", "HSE06 single point in VASP, 2 runs (32 atoms): 399 to 531 s each on 32 vCPUs (AMD EPYC).", "dielectric-dependent hybrid single point in VASP (32 atoms): 554 s on 32 vCPUs (AMD EPYC)."]}